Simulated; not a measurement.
{"formula": "K5LiAs2", "space_group": "P6_3/mmc", "property": "effective masses", "method": {"name": "r²SCAN+rVV10 without spin–orbit coupling or phonons, as the bare bands' conductivity masses, averaged over each edge's carriers at 300 K", "program": "The DFT code and BoltzTraP2 26.3.1", "known_error": "We have no test on bands as narrow as its holes', whose masses depend strongly on the functional, and whose real carriers often hop as small polarons, while in our tests the electrons' masses of 12 semiconductors were 8% off HSE06's."}, "notes": ["A carrier's mass is the harmonic mean over directions.", "The distance to the next band is the least at one k-point, among the states within 0.1 eV of the edge."], "caution": "The crystal's structure or ground state is in some doubt; see the notes after the results.", "structure": {"cell": {"a": 5.742, "c": 19.141}, "sites": [["K", "2c", "1/3", "2/3", 0.25], ["K", "4e", 0, 0, 0.1326], ["K", "4f", "1/3", "2/3", 0.0511], ["Li", "2d", "1/3", "2/3", 0.75], ["As", "4f", "1/3", "2/3", 0.624]], "relaxed_in": "r²SCAN+rVV10", "starting_structure": "a calculated one from the Alexandria database"}, "values": {"electron_mass_mₑ": 0.19, "electron_masses_by_direction_mₑ": {"in the ab plane": 0.2, "along c": 0.19}, "electron_density_of_states_mass_mₑ": 0.2, "effective_density_of_conduction_states_at_300_K_per_cm3": 2.2e+18, "conduction_bottom_at": "Γ", "distance_to_the_next_conduction_band_eV": 0.81, "hole_mass_mₑ": 4.1, "hole_masses_by_direction_mₑ": {"in the ab plane": 2.9, "along c": 21}, "hole_density_of_states_mass_mₑ": 11, "effective_density_of_valence_states_at_300_K_per_cm3": 9.5e+20, "valence_top_at": "M", "distance_to_the_next_valence_band_eV": 0.0}, "ground_state": {"method": "r²SCAN+rVV10", "program": "dft", "energy_above_hull_meV_per_atom": 10, "magnetic_order": "none"}, "notes_on_the_results": {"notes": ["The remaining notes are on the crystal's structure and ground state.", "At its size, the gap in r²SCAN+rVV10 is typically 20 to 40% too narrow, by our tests, and can be under half the real one."]}, "run_times": {"this_property": ["r²SCAN+rVV10 single point with band energies, 5 runs (16 atoms, 72 k-points): from 7 s (bands at 16 k-points) to 31 s (bands at 320 k-points) on 16 vCPUs, summing to 92 s.", "r²SCAN+rVV10 single point with band energies, 2 runs (16 atoms, 72 k-points): 19 s (bands at 1 k-point) and 32 s (bands at 3 k-points) on 4 vCPUs.", "BoltzTraP2, band interpolation and Boltzmann transport (16 atoms, 11 bands, 87 irreducible k-points): 15 s on 4 vCPUs (AMD EPYC).", "Together these used 29 vCPU-minutes."]}}